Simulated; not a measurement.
{"formula": "C13H12N2O2", "space_group": "P2_1", "property": "electric field gradients and quadrupole couplings", "method": {"name": "r²SCAN+rVV10", "program": "dft", "known_error": "In our tests on 74 crystals, 83 quadrupole couplings of various elements lay typically 10% from the measured ones, and within 25% four times in five, though small ones can be far off."}, "notes": ["The gradients are for atoms at rest. Vzz is the tensor's principal value of largest size. A coupling is the size of eQVzz/h, for the isotope's tabulated quadrupole moment Q (Stone, IAEA, INDC(NDS)-0833, 2021). A site's number counts its element's sites in the structure's order.", "Our tests had no ²H, and no ¹⁴N in a molecule. Where water or a CH₃, NH₃ or NH₄ group turns, a measured coupling is an average, and can be far smaller."], "caution": "Some of these results are doubtful; see the notes after them.", "structure": {"cell": {"a": 5.374, "b": 18.421, "c": 5.356, "beta": 98.64}, "sites": [["C", "2a", 0.0476, 0, 0.4061], ["C", "2a", 0.0664, 0.2916, 0.0968], ["C", "2a", 0.0911, 0.0552, 0.2399], ["C", "2a", 0.0932, 0.226, 0.2343], ["C", "2a", 0.0658, 0.7133, 0.5855], ["C", "2a", 0.0669, 0.5608, -0.0094], ["C", "2a", 0.1139, 0.8422, 0.8639], ["C", "2a", 0.1501, 0.4515, 0.656], ["C", "2a", 0.2434, 0.7657, 0.5513], ["C", "2a", 0.2738, 0.8302, 0.6866], ["C", "2a", 0.3068, 0.1078, 0.3127], ["C", "2a", 0.2653, 0.5125, 0.0533], ["C", "2a", 0.3079, 0.4578, 0.8859], ["H", "2a", 0.0381, 0.6044, 0.1188], ["H", "2a", 0.0563, 0.6639, 0.4763], ["H", "2a", 0.1278, 0.892, 0.9731], ["H", "2a", 0.1668, 0.9956, 0.5883], ["H", "2a", 0.1889, 0.3015, -0.0429], ["H", "2a", 0.1816, 0.4087, 0.5255], ["H", "2a", 0.3371, 0.1145, 0.5189], ["H", "2a", 0.3788, 0.1895, 0.0549], ["H", "2a", 0.416, 0.8687, 0.6516], ["H", "2a", 0.3859, 0.5179, 0.2339], ["H", "2a", 0.4809, 0.0846, 0.2645], ["H", "2a", 0.462, 0.4199, 0.9317], ["O", "2a", 0.3853, 0.6957, 0.2412], ["O", "2a", 0.4373, 0.2997, 0.6668], ["N", "2a", 0.2751, 0.1778, 0.1926], ["N", "2a", 0.4081, 0.7527, 0.3641]], "relaxed_in": "r²SCAN+rVV10", "starting_structure": "a measured one from the Crystallography Open Database"}, "values": {"sites": {"C1": {"Vzz_1e21_V_per_m2": 2.69, "asymmetry": 0.24}, "C2": {"Vzz_1e21_V_per_m2": 2.71, "asymmetry": 0.33}, "C3": {"Vzz_1e21_V_per_m2": 2.85, "asymmetry": 0.39}, "C4": {"Vzz_1e21_V_per_m2": -2.64, "asymmetry": 0.85}, "C5": {"Vzz_1e21_V_per_m2": 1.67, "asymmetry": 0.27}, "C6": {"Vzz_1e21_V_per_m2": 2.85, "asymmetry": 0.06}, "C7": {"Vzz_1e21_V_per_m2": 3.04, "asymmetry": 0.07}, "C8": {"Vzz_1e21_V_per_m2": 3.2, "asymmetry": 0.03}, "C9": {"Vzz_1e21_V_per_m2": -3.17, "asymmetry": 0.68}, "C10": {"Vzz_1e21_V_per_m2": 2.3, "asymmetry": 0.32}, "C11": {"Vzz_1e21_V_per_m2": 2.61, "asymmetry": 0.47}, "C12": {"Vzz_1e21_V_per_m2": 2.94, "asymmetry": 0.18}, "C13": {"Vzz_1e21_V_per_m2": 2.88, "asymmetry": 0.12}, "H1": {"Vzz_1e21_V_per_m2": 2.91, "asymmetry": 0.06, "isotope": "2H", "quadrupole_coupling_size_MHz": 0.201, "highest_NQR_line_MHz": 0.154}, "H2": {"Vzz_1e21_V_per_m2": 2.96, "asymmetry": 0.08, "isotope": "2H", "quadrupole_coupling_size_MHz": 0.204, "highest_NQR_line_MHz": 0.157}, "H3": {"Vzz_1e21_V_per_m2": 2.84, "asymmetry": 0.06, "isotope": "2H", "quadrupole_coupling_size_MHz": 0.196, "highest_NQR_line_MHz": 0.15}, "H4": {"Vzz_1e21_V_per_m2": 2.87, "asymmetry": 0.07, "isotope": "2H", "quadrupole_coupling_size_MHz": 0.198, "highest_NQR_line_MHz": 0.152}, "H5": {"Vzz_1e21_V_per_m2": 2.75, "asymmetry": 0.08, "isotope": "2H", "quadrupole_coupling_size_MHz": 0.19, "highest_NQR_line_MHz": 0.146}, "H6": {"Vzz_1e21_V_per_m2": 2.86, "asymmetry": 0.05, "isotope": "2H", "quadrupole_coupling_size_MHz": 0.198, "highest_NQR_line_MHz": 0.151}, "H7": {"Vzz_1e21_V_per_m2": 2.59, "asymmetry": 0.07, "isotope": "2H", "quadrupole_coupling_size_MHz": 0.179, "highest_NQR_line_MHz": 0.137}, "H8": {"Vzz_1e21_V_per_m2": 3.44, "asymmetry": 0.22, "isotope": "2H", "quadrupole_coupling_size_MHz": 0.237, "highest_NQR_line_MHz": 0.191}, "H9": {"Vzz_1e21_V_per_m2": 2.94, "asymmetry": 0.07, "isotope": "2H", "quadrupole_coupling_size_MHz": 0.203, "highest_NQR_line_MHz": 0.156}, "H10": {"Vzz_1e21_V_per_m2": 2.9, "asymmetry": 0.06, "isotope": "2H", "quadrupole_coupling_size_MHz": 0.2, "highest_NQR_line_MHz": 0.153}, "H11": {"Vzz_1e21_V_per_m2": 2.65, "asymmetry": 0.07, "isotope": "2H", "quadrupole_coupling_size_MHz": 0.183, "highest_NQR_line_MHz": 0.141}, "H12": {"Vzz_1e21_V_per_m2": 2.91, "asymmetry": 0.06, "isotope": "2H", "quadrupole_coupling_size_MHz": 0.201, "highest_NQR_line_MHz": 0.154}, "O1": {"Vzz_1e21_V_per_m2": -21.1, "asymmetry": 0.79, "isotope": "17O", "quadrupole_coupling_size_MHz": 13.1, "highest_NQR_line_MHz": 3.58}, "O2": {"Vzz_1e21_V_per_m2": -21.9, "asymmetry": 0.69, "isotope": "17O", "quadrupole_coupling_size_MHz": 13.5, "highest_NQR_line_MHz": 3.77}, "N1": {"Vzz_1e21_V_per_m2": -9.83, "asymmetry": 0.21, "Vzz_axis": "at 88° to the line to its nearest atom, an H", "isotope": "14N", "quadrupole_coupling_size_MHz": 4.86, "highest_NQR_line_MHz": 3.9}, "N2": {"Vzz_1e21_V_per_m2": -2.54, "asymmetry": 0.28, "Vzz_axis": "at 60° to its shortest bond (to O)", "isotope": "14N", "quadrupole_coupling_size_MHz": 1.26, "highest_NQR_line_MHz": 1.03}}}, "ground_state": {"method": "r²SCAN+rVV10", "program": "dft", "energy_above_hull_meV_per_atom": 291, "magnetic_order": "none"}, "notes_on_the_results": {"notes": ["By Löwdin's projections, N1's p orbital along the axis of Vzz holds 1.67 electrons, and the two across it 1.22 each on average; N2's p orbital along the axis of Vzz holds 1.13 electrons, and the two across it 1.06 each on average. These counts move charge from anions to cations, so they compare only between sites with like neighbours, and to about 0.03 electron. In our tests such counts followed large changes of a gradient, but not always those of about 10%.", "Where the asymmetry is near 1, Vzz's sign and axis say little.", "The remaining notes are on the crystal's structure and ground state.", "Its volume ends 8% smaller than in the measured structure from which it began. The calculation leaves out thermal and zero-point expansion.", "In our tests on crystals of molecules, so narrow a gap in r²SCAN+rVV10 was typically 25 to 40% narrower than HSE06's, which may itself be too narrow."]}, "run_times": {"this_property": ["r²SCAN+rVV10 single point with electric field gradients (58 atoms, 72 k-points): 35 s on 16 vCPUs (Intel Xeon).", "r²SCAN+rVV10 single point (58 atoms, 72 k-points): 51 s on 16 vCPUs (Intel Xeon).", "Together these used 23 vCPU-minutes."]}}